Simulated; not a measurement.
{"material": "amorphous SiO₂/largely crystalline HfO₂ with an oxide layer of 75% Dy and 25% Na", "family": "dipole layers between amorphous silica and largely crystalline hafnia", "design": {"dopant": "Na", "codopant": "Dy", "share": 75}, "added_cations_1e14_per_cm2": {"Dy": 5.44, "Na": 1.81}, "method": "Learned potentials made this structure. NEP89 quenched the two films, and PET-MAD relaxed them, and then, with every mass set to 25 u, melted the middle of the stack at 5000 K, held it at 3200 K for 4.5 ps, cooled it to 1400 K in 9 ps and then to 100 K, and relaxed it. r²SCAN in our DFT code at 500 eV (PAW, Γ point, dipole correction) then relaxed it for up to 12 steps, towards 0.12 eV/Å. Atoms tagged 0 stayed where the potentials put them, and those tagged 2 moved as one body. The undoped stacks' and crystalline oxides' values were calculated beforehand in our DFT code, with the same PAW files. A threshold shift is the vacuum step of a blank, which is the same stack with a layer of HfO₂, less this stack's. The learned potential is poor for open 4f shells, so it melted Y in place of Dy, and only the DFT relaxation tells the two apart. There Dy is trivalent, with its 4f electrons held in the core, so their levels are left out of the gap.", "check_against_measurements": "This method missed its check: for six elements, differences between mean shifts were 0.32 V off, where 0.25 was allowed and predicting no change gives 0.44. That supports a large change's direction, and not its size. The other quantities are unchecked. Measured with Dy alone, in other stacks: about −0.25 V from a 1 nm cap, of which an unknown share reached the interface (Van Elshocht et al., Journal of Vacuum Science and Technology B 27, 209, 2009). No measured shift was compared for Na.", "limits": "There is no silicon channel, gate metal or fixed charge, and the layer was put at the interface by hand. The potentials have no explicit long-range electrostatics. PET-MAD's energies favour large dipoles more than r²SCAN's do, so it probably exaggerates differences between layers. The slab's free faces can set its gap. The melt's height is fixed by an assumed volume for each oxide, which the added thickness mostly repeats.", "note": "This is one small glass. Its step scatters from glass to glass by 0.6 to 1.2 V, depending on the layer, so only the mean of many is a prediction. A state's shares are as our DFT code divides it among the atoms, and another division would give other shares.", "caution": "Some of these results are doubtful; see the notes after them.", "zero_of_the_shifts": "The blank only adds HfO₂ to HfO₂, which should shift nothing, yet its vacuum step lies 0.26 ± 0.05 V from that of the stack with no layer, for an unknown cause. So the zero of these shifts is unsure by about that much, and those from the blank were mostly more negative than the measured ones.", "threshold_shift_of_all_cells_V": {"mean": -0.84, "standard_error": 0.089, "cells": 127, "mean_from_the_stack_with_no_layer": -0.579}, "r2SCAN": {"vacuum_step_hafnia_less_silica_eV": -0.757, "slab_gap_eV": 4.267, "highest_filled_state_shares": {"O": 0.95, "Si": 0.02, "Hf": 0.01, "Dy": 0.01, "Na": 0.01}, "lowest_empty_state_shares": {"O": 0.4, "Si": 0.0, "Hf": 0.58, "Dy": 0.01, "Na": 0.0}, "threshold_shift_V": -0.159, "largest_force_left_eV_per_angstrom": 0.053, "dopants": {"Dy": {"effective_coordination_number": 5.66, "oxygen_bond_angstrom": 2.289, "share_of_its_oxygens_on_Si": 0.56, "share_of_its_oxygens_on_Hf": 0.63}, "Na": {"effective_coordination_number": 3.89, "oxygen_bond_angstrom": 2.393, "share_of_its_oxygens_on_Si": 0.67, "share_of_its_oxygens_on_Hf": 0.33}}, "Si_O_Si_bridges": 41, "oxygens_on_one_Si": 14, "O_O_bonds": 0}, "structure_from_the_learned_potentials": {"cell_angstrom": [10.5, 10.5, 29.0], "elements": "O O O O O O O O O O Si O O Si O Si O Si Si Si O O Si O Si Si O O O O O O O O O Si Si Si Si O O O O Si Si Si Si O O O O O O Si O Si Si Si O Si Si O O O Si O O O O O O O O O Hf O O Hf O O O O Hf Hf O Hf Hf O O O O O O O Hf Hf Hf O O O Hf O O O O Hf O O O O O Hf Hf O O O O Hf O O O Hf Hf O O Hf Hf O O O Hf O Hf O O Hf Hf O Hf O Hf O O O O Dy O Dy Dy Dy Na O O Na O O Dy O O O Dy O", "tags": "111111010110011001101100110001111110100000001100101011010100010101000000212212122222111121121111122112211112221212222211212122112222211111212211111111111111111111", "positions_angstrom": [[3.479, 7.144, 13.183], [5.792, 6.104, 13.102], [8.206, 9.456, 9.83], [10.36, 9.856, 11.117], [9.817, 3.857, 10.166], [3.66, 4.552, 12.799], [4.453, 9.65, 6.836], [10.177, 0.987, 13.664], [8.537, 1.467, 6.387], [9.118, 6.246, 11.314], [4.367, 5.971, 12.385], [7.376, 3.233, 5.074], [0.946, 4.693, 7.076], [9.119, 0.485, 14.852], [5.943, 0.078, 10.66], [6.876, 3.673, 8.998], [5.668, 2.308, 6.599], [6.427, 2.06, 14.958], [0.786, 3.281, 10.405], [7.638, 4.477, 6.115], [7.453, 4.717, 10.112], [6.968, 2.13, 9.478], [7.037, 1.801, 5.859], [3.736, 7.984, 8.895], [3.977, 0.22, 15.13], [9.738, 9.99, 9.631], [4.227, 7.091, 6.488], [0.634, 2.072, 6.667], [2.06, 8.692, 6.969], [10.495, 7.993, 16.702], [4.321, 6.171, 10.779], [6.005, 8.058, 10.468], [4.961, 1.462, 14.596], [1.441, 3.028, 13.619], [1.496, 5.554, 13.844], [10.15, 5.696, 7.1], [2.163, 7.009, 14.234], [1.544, 3.213, 7.405], [5.978, 0.838, 9.246], [6.539, 0.26, 5.482], [0.088, 8.867, 8.802], [5.784, 6.479, 8.464], [7.687, 3.846, 7.613], [4.573, 2.698, 7.725], [6.965, 9.3, 10.884], [4.947, 7.182, 9.661], [0.469, 8.68, 7.22], [9.09, 5.178, 5.974], [7.538, 9.084, 12.34], [5.279, 3.87, 8.64], [0.584, 2.024, 11.432], [10.352, 9.984, 6.444], [1.585, 4.385, 11.32], [0.025, 2.407, 12.954], [9.738, 0.863, 8.574], [2.049, 4.355, 12.881], [5.798, 6.813, 6.857], [9.038, 5.267, 10.044], [4.536, 1.378, 8.681], [9.944, 0.983, 6.974], [3.575, 8.362, 7.306], [1.817, 7.622, 18.943], [6.461, 5.6, 6.028], [9.177, 9.358, 14.762], [6.073, 9.755, 6.699], [4.601, 2.463, 18.29], [9.519, 5.755, 8.593], [6.605, 8.215, 6.547], [3.15, 3.108, 7.064], [6.627, 10.364, 8.114], [1.504, 2.949, 8.993], [10.481, 7.232, 6.702], [4.734, 1.384, 22.108], [2.95, 6.967, 15.69], [1.232, 8.105, 23.498], [1.229, 9.358, 21.915], [7.655, 1.058, 14.547], [6.48, 5.52, 22.398], [4.963, 9.443, 15.362], [1.234, 6.633, 22.11], [6.48, 4.145, 23.868], [8.228, 9.36, 21.915], [9.981, 5.522, 22.398], [4.733, 2.853, 23.5], [8.601, 2.834, 17.99], [1.267, 3.777, 19.75], [9.976, 1.313, 18.386], [10.075, 5.18, 20.239], [8.231, 6.636, 22.108], [8.168, 0.19, 18.28], [6.59, 2.776, 19.849], [1.234, 4.107, 21.918], [6.565, 8.033, 20.046], [6.497, 0.05, 20.266], [3.078, 6.238, 18.318], [1.06, 9.219, 19.826], [3.014, 1.216, 18.454], [2.983, 1.705, 23.926], [2.981, 4.146, 23.876], [9.964, 0.876, 16.201], [8.374, 3.87, 19.834], [9.976, 1.707, 23.925], [2.983, 6.957, 23.926], [6.33, 5.314, 20.294], [8.039, 5.309, 18.481], [6.432, 6.609, 18.6], [1.112, 10.343, 18.154], [6.481, 9.397, 23.873], [8.232, 1.388, 22.1], [4.731, 6.635, 22.106], [2.986, 10.278, 20.125], [9.979, 0.271, 22.399], [4.754, 3.858, 19.782], [6.48, 6.954, 23.925], [9.981, 6.956, 23.924], [4.737, 9.36, 21.913], [4.728, 4.108, 21.917], [2.981, 0.271, 22.398], [4.865, 5.154, 18.136], [2.95, 2.689, 20.089], [1.23, 1.383, 22.115], [4.898, 9.248, 19.811], [4.733, 8.104, 23.498], [9.95, 0.078, 20.186], [2.982, 9.398, 23.867], [8.231, 2.855, 23.494], [6.43, 1.355, 18.418], [1.288, 2.39, 18.13], [8.231, 4.112, 21.912], [6.486, 1.704, 23.923], [8.23, 8.105, 23.499], [9.98, 4.148, 23.869], [6.484, 0.268, 22.397], [3.068, 5.308, 20.139], [4.559, 7.697, 18.51], [8.731, 7.474, 15.909], [8.232, 9.204, 19.692], [3.087, 0.627, 16.484], [1.231, 2.856, 23.502], [4.907, 0.002, 18.297], [2.982, 5.518, 22.403], [9.976, 9.398, 23.87], [9.893, 8.066, 19.922], [10.055, 2.658, 20.006], [9.382, 5.591, 16.277], [5.122, 7.414, 15.01], [2.723, 10.316, 14.202], [7.846, 5.08, 12.952], [9.501, 8.299, 12.608], [1.143, 9.705, 15.861], [0.826, 4.108, 15.994], [6.555, 2.205, 16.568], [8.061, 7.899, 17.968], [1.756, 10.41, 12.208], [6.819, 3.578, 14.464], [6.661, 6.501, 16.323], [7.636, 4.306, 16.538], [9.393, 3.51, 13.06], [1.056, 8.135, 13.976], [8.504, 6.816, 14.003], [10.166, 6.506, 18.401], [1.422, 5.055, 18.061]]}, "structure_after_r2SCAN": {"cell_angstrom": [10.5, 10.5, 29.0], "elements": "O O O O O O O O O O Si O O Si O Si O Si Si Si O O Si O Si Si O O O O O O O O O Si Si Si Si O O O O Si Si Si Si O O O O O O Si O Si Si Si O Si Si O O O Si O O O O O O O O O Hf O O Hf O O O O Hf Hf O Hf Hf O O O O O O O Hf Hf Hf O O O Hf O O O O Hf O O O O O Hf Hf O O O O Hf O O O Hf Hf O O Hf Hf O O O Hf O Hf O O Hf Hf O Hf O Hf O O O O Dy O Dy Dy Dy Na O O Na O O Dy O O O Dy O", "tags": "111111010110011001101100110001111110100000001100101011010100010101000000212212122222111121121111122112211112221212222211212122112222211111212211111111111111111111", "positions_angstrom": [[3.606, 7.075, 13.14], [5.92, 6.079, 12.966], [8.217, 9.444, 9.813], [10.388, 9.908, 11.078], [9.846, 3.868, 10.187], [3.793, 4.481, 12.724], [4.453, 9.65, 6.836], [10.352, 0.926, 13.524], [8.537, 1.467, 6.387], [9.184, 6.281, 11.247], [4.472, 5.911, 12.318], [7.376, 3.233, 5.074], [0.946, 4.693, 7.076], [9.243, 0.481, 14.671], [5.956, 0.075, 10.655], [6.876, 3.673, 8.998], [5.668, 2.308, 6.599], [6.592, 2.09, 14.739], [0.828, 3.318, 10.405], [7.638, 4.477, 6.115], [7.481, 4.705, 10.111], [6.968, 2.13, 9.475], [7.037, 1.801, 5.859], [3.736, 7.984, 8.895], [4.144, 0.241, 14.867], [9.74, 10.003, 9.614], [4.227, 7.091, 6.488], [0.634, 2.072, 6.667], [2.06, 8.692, 6.969], [10.694, 8.092, 16.498], [4.337, 6.134, 10.723], [6.0, 8.068, 10.458], [5.13, 1.493, 14.37], [1.616, 2.962, 13.561], [1.668, 5.487, 13.859], [10.15, 5.696, 7.1], [2.299, 6.969, 14.195], [1.544, 3.213, 7.405], [5.978, 0.838, 9.246], [6.539, 0.26, 5.482], [0.088, 8.867, 8.802], [5.784, 6.479, 8.464], [7.687, 3.846, 7.613], [4.573, 2.698, 7.725], [6.977, 9.295, 10.875], [4.952, 7.186, 9.653], [0.469, 8.68, 7.22], [9.09, 5.178, 5.974], [7.576, 9.068, 12.313], [5.279, 3.87, 8.64], [0.685, 2.031, 11.375], [10.352, 9.984, 6.444], [1.649, 4.41, 11.308], [0.179, 2.388, 12.912], [9.738, 0.863, 8.574], [2.185, 4.314, 12.849], [5.798, 6.813, 6.857], [9.06, 5.265, 10.028], [4.536, 1.378, 8.681], [9.944, 0.983, 6.974], [3.575, 8.362, 7.306], [2.036, 7.658, 18.683], [6.461, 5.6, 6.028], [9.281, 9.359, 14.58], [6.073, 9.755, 6.699], [4.796, 2.511, 18.01], [9.519, 5.755, 8.593], [6.605, 8.215, 6.547], [3.15, 3.108, 7.064], [6.627, 10.364, 8.114], [1.504, 2.949, 8.993], [10.481, 7.232, 6.702], [4.946, 1.446, 21.812], [3.132, 6.949, 15.639], [1.443, 8.167, 23.201], [1.441, 9.421, 21.618], [7.809, 1.082, 14.299], [6.692, 5.582, 22.101], [5.125, 9.466, 15.119], [1.446, 6.695, 21.814], [6.692, 4.207, 23.571], [8.44, 9.423, 21.618], [10.193, 5.584, 22.101], [4.945, 2.915, 23.203], [8.924, 2.957, 17.686], [1.501, 3.843, 19.466], [10.196, 1.37, 18.138], [10.303, 5.23, 19.957], [8.443, 6.698, 21.811], [8.37, 0.28, 18.038], [6.822, 2.869, 19.52], [1.446, 4.169, 21.621], [6.764, 8.107, 19.773], [6.676, 0.118, 19.977], [3.275, 6.306, 17.942], [1.272, 9.259, 19.538], [3.207, 1.269, 18.181], [3.195, 1.768, 23.629], [3.193, 4.208, 23.58], [10.102, 0.892, 15.996], [8.628, 3.915, 19.55], [10.188, 1.769, 23.628], [3.195, 7.019, 23.629], [6.491, 5.393, 20.011], [8.243, 5.382, 18.244], [6.621, 6.662, 18.348], [1.322, 10.404, 17.88], [6.692, 9.459, 23.576], [8.444, 1.45, 21.803], [4.943, 6.697, 21.81], [3.19, 10.333, 19.841], [10.191, 0.333, 22.102], [4.945, 3.933, 19.484], [6.692, 7.016, 23.628], [10.193, 7.018, 23.627], [4.949, 9.422, 21.616], [4.94, 4.17, 21.62], [3.193, 0.333, 22.101], [5.062, 5.205, 17.83], [3.156, 2.725, 19.808], [1.442, 1.445, 21.818], [5.089, 9.294, 19.521], [4.945, 8.167, 23.201], [10.168, 0.129, 19.908], [3.193, 9.46, 23.57], [8.443, 2.917, 23.197], [6.599, 1.385, 18.173], [1.499, 2.455, 17.838], [8.443, 4.175, 21.615], [6.698, 1.766, 23.626], [8.442, 8.167, 23.202], [10.192, 4.21, 23.572], [6.695, 0.33, 22.1], [3.272, 5.348, 19.826], [4.759, 7.748, 18.227], [8.927, 7.526, 15.733], [8.439, 9.263, 19.416], [3.255, 0.663, 16.21], [1.443, 2.918, 23.205], [5.095, 0.036, 18.001], [3.194, 5.58, 22.106], [10.188, 9.46, 23.574], [10.098, 8.126, 19.642], [10.288, 2.702, 19.762], [9.607, 5.654, 16.072], [5.317, 7.429, 14.844], [2.898, 10.323, 13.935], [7.968, 5.068, 12.85], [9.575, 8.299, 12.49], [1.315, 9.801, 15.616], [0.94, 4.052, 15.841], [6.798, 2.229, 16.338], [8.252, 7.969, 17.714], [1.909, 10.451, 11.967], [6.944, 3.61, 14.254], [6.864, 6.532, 16.117], [7.861, 4.362, 16.316], [9.572, 3.506, 13.088], [1.203, 8.087, 13.882], [8.601, 6.818, 13.852], [10.394, 6.548, 18.139], [1.626, 5.109, 17.775]]}, "notes_on_the_results": {"known_limit": "Where our DFT code holds a lanthanide's 4f shell in the core, it uses pslibrary's PAW files with an added f projector. That projector was set by agreement with VASP, so a repeat in VASP isn't wholly independent. "}, "run_times": ["melt and quench of 2 cells with the learned potential PET-MAD, 64 runs (162 atoms): 2,286 to 7,151 s each on 4 vCPUs (AMD EPYC, Intel Xeon).", "r²SCAN relaxation in our DFT code, 127 runs (162 atoms): 120 to 1,140 s each on 16 vCPUs (AMD EPYC, Intel Xeon).", "HSE06 single point in our DFT code, 4 runs (162 atoms): 818 to 1,476 s each on 16 vCPUs (Intel Xeon)."]}